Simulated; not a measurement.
{"film": "amorphous In–Ga–Zn oxide (In:Ga:Zn = 2:1:2)", "defect": "one added H", "method": "Plane-wave PAW DFT in VASP 6.6.1, with the potentials In_d, Ga_d_GW, Zn, O and H, at 450 eV, in a periodic amorphous cell of about 72 metal atoms, made self-consistent at the one k-point (¼, ¼, ¼). Each run begins with a rough one in PBEsol, which in a charged cell gives a BRMIX warning, as it starts from neutral atoms. Every run is a single point at a structure that r²SCAN relaxed in our DFT code, in a cell that a learned potential had quenched. A defect's structure is a minimum from a search about one site. It needn't be the lowest there, nor its charge the stable one. The cell has one defect for about 100 O, and a uniform background cancels any charge. Its O are matched to the perfect film's by the least movement, which also names any vacant site, and a distance from the defect is from the nearest of that site and its H. r²SCAN and LAK are meta-GGAs, and HSE06 is a screened hybrid. A quadrupole coupling, as NMR sees it, is C_Q = eQV_zz/h, where V_zz is the largest principal value in size of the electric field gradient at the nucleus, with the atoms at rest and no spin. η is that tensor's asymmetry, from 0 to 1, and near 1 the sign of C_Q means little. Q is 2.85783 for ²H, −25.58 for ¹⁷O, 772 for ¹¹⁵In, 107 for ⁷¹Ga and 122 for ⁶⁷Zn, in mb (Pyykkö, Mol. Phys. 116, 1328, 2018), the last good to 8%. The cores are frozen, so their polarisation is left out. The atoms described are any H, any hydroxyl's O, the nearest metal to any H on metal and, where electrons are trapped, the nearby metal or pair of metals whose spheres gain most s electrons in r²SCAN. Beside an H, those must also match the metals that hold the electrons in our DFT code. If that leaves no O or no metal, the most changed one is added, which is that within 4 Å whose 1s level the defect moves most, up or down. In, Ga and Zn count as bonded to O within 2.65, 2.35 and 2.5 Å, and to H within 2.45, 2.2 and 2.25, and H to O within 1.3.", "film's_making": "The film is modelled by 7 cubic, periodic and stoichiometric cells of 161 atoms, with no surface and no hydrogen of their own. A learned potential cooled each from a melt, at 10 K/ps from 1,900 to 700 K, at no pressure. 1 more of this film's cells was dropped for beginning to crystallise. r²SCAN relaxed the cells to zero pressure, though a cube keeps a shear stress of about 1 GPa, and aged them: it put a vacancy (neutral, and +2) or a proton at each O, or a hydride beside each metal atom, relaxed, undid that and relaxed again, and kept any form that was over 0.04 eV lower with no O–O or metal–metal bond. A wider search can still find lower ones. A sputtered or ALD film isn't made so, and its structure may differ.", "known_errors": "Against PySCF's r²SCAN with all electrons in 11 small molecules, the gradients at In, Ga and Zn were on average 10 to 12% too small with the usual potentials, and 2 to 4% with semicore ones, which free the next s and p shells. With either they were about 4% too small at O, and 3% too large at H. In four cells of amorphous InGaZnO₄, semicore potentials raised In's by 10%, Ga's by 9% and Zn's by 4%. No value here is corrected for that. In five defects' cells with the usual potentials, a cutoff of 600 eV or four k-points moved an element's in r²SCAN by under 1% on average. No larger cell was tried, and no second code has repeated a film.", "lab_check": "Against seven measured couplings of Zn, Ga and O in crystalline oxides and hydroxides, r²SCAN's median miss was 20%, which misses our bar of 15%, LAK's 20% and HSE06's 18%. r²SCAN's were 20 to 26% too small at three Ga, 43% at the one Zn, and up to 17% too large at three O. With semicore potentials, which we tried afterwards, its median miss was 18%. We found none at In or H, or in a film.", "series": "Quadrupole couplings: added H atoms in amorphous In–Ga–Zn oxide (In:Ga:Zn = 2:1:2)", "cell": {"name": "cell 6, site 137", "atoms_with_no_defect": "In28 Ga14 Zn28 O91", "side_Å": 12.82, "film's_density_g/cm³": 6.03}, "charge": "+1", "hydrogen_is": "a hydroxyl", "atoms_within_4_Å_of_the_defect_or_described_below,_by_their_numbers_in_this_cell,_xyz_in_Å": "H 161: 0.00 0.00 0.00; O 99: 0.34 -0.83 -0.39; O 127: -0.85 1.68 0.60; Zn 51: -1.18 -1.61 -1.46; Zn 65: 2.28 -0.78 -0.68; O 156: -2.07 0.13 -1.47; Ga 32: -1.23 1.82 -1.29; In 25: 0.51 -2.16 1.45; O 123: 0.33 -0.45 2.82; O 151: -1.55 -2.32 1.07; O 133: 2.88 0.93 -0.07; In 11: -0.99 1.16 2.77; O 103: 2.51 -2.22 0.63; O 137: 0.24 3.18 -1.22; Ga 38: 0.04 3.35 0.84; In 13: 2.31 2.67 -1.01; O 112: -0.57 -1.50 -3.45; Ga 33: -3.00 -1.57 1.86; O 77: -2.76 0.06 2.73; O 92: -1.02 1.92 -3.24", "nuclei": [{"nucleus": "²H of atom 161", "is": "a hydroxyl's H", "neighbours_(and_how_many_O_each_metal_has)": "nearest O at 0.981 and 1.97 Å; its O has Zn at 1.96 Å (4 O), Zn at 2.01 Å (4 O), In at 2.28 Å (6 O)", "C_Q_MHz": {"r²SCAN": 0.245, "LAK": 0.244, "HSE06": 0.246}, "η": {"r²SCAN": 0.02, "LAK": 0.02, "HSE06": 0.02}}, {"nucleus": "¹⁷O of atom 99", "is": "a hydroxyl's O", "neighbours_(and_how_many_O_each_metal_has)": "Zn at 1.96 Å (4 O), Zn at 2.01 Å (4 O), In at 2.28 Å (6 O); H at 0.981 Å", "from_the_defect_Å": 0.98, "in_the_perfect_film": "Zn at 1.86 Å (4 O), Zn at 1.89 Å (4 O), In at 2.10 Å (6 O)", "moved_from_there_Å": 0.1, "in_the_perfect_film_in_r²SCAN": {"C_Q_MHz": 3.35, "η": 0.13}, "C_Q_MHz": {"r²SCAN": -5.64, "LAK": -5.95, "HSE06": -5.66}, "η": {"r²SCAN": 0.23, "LAK": 0.18, "HSE06": 0.23}}, {"nucleus": "⁶⁷Zn of atom 51", "is": "the most changed metal within 4 Å", "neighbours": "O at 1.95, 1.95, 2.01 and 2.08 Å; nearest metal Zn at 3.18 Å", "from_the_defect_Å": 2.48, "in_the_perfect_film": "O at 1.89, 1.98, 1.99 and 2.09 Å; nearest metal Zn at 3.20 Å", "moved_from_there_Å": 0.11, "in_the_perfect_film_in_r²SCAN": {"C_Q_MHz": 21.0, "η": 0.81}, "C_Q_MHz": {"r²SCAN": -22.2, "LAK": -22.6, "HSE06": -23.1}, "η": {"r²SCAN": 0.42, "LAK": 0.41, "HSE06": 0.4}}], "other_atoms_within_4_Å": {"columns": "the atom (and its neighbours), its distance from the defect in Å, C_Q in MHz in the perfect film in r²SCAN, the same here in r²SCAN, LAK and HSE06, and η here in r²SCAN", "rows": ["O 127 (InGa2) 1.97 3.71 3.57 3.23 3.84 0.68", "Zn 65 (4 O) 2.50 -23.0 19.0 19.3 19.2 0.30", "O 156 (InGaZn) 2.54 6.26 6.31 5.93 6.54 0.40", "Ga 32 (5 O) 2.55 27.5 22.9 23.0 23.7 0.06", "In 25 (6 O) 2.65 225 -129 -129 -134 0.83", "O 123 (In2Ga) 2.88 4.10 4.29 3.94 4.54 0.50", "O 151 (InGaZn) 2.99 4.67 4.03 3.73 4.22 0.75", "O 133 (In2Zn, was In3Zn) 3.02 5.02 5.23 4.82 5.49 0.39", "In 11 (5 O) 3.16 249 -259 -257 -274 0.85", "O 103 (In3Zn) 3.41 2.45 2.42 2.22 2.60 0.33", "O 137 (In2Ga2) 3.41 1.81 1.81 1.74 1.90 0.64", "Ga 38 (5 O) 3.45 -13.2 -8.7 -8.8 -9.1 0.94", "In 13 (5 O) 3.67 124 143 142 152 0.62", "O 112 (InGaZn2) 3.80 -2.81 -2.86 -2.77 -2.94 0.15", "Ga 33 (4 O) 3.86 10.4 9.4 9.4 9.7 0.58", "O 77 (InGa2) 3.89 5.57 5.63 5.21 5.87 0.25", "O 92 (InGaZn2) 3.90 1.99 2.27 2.20 2.34 0.53"]}, "run_times": ["r²SCAN ground state, with core levels and field gradients, in VASP, 2 runs (161 to 162 atoms): 481 to 807 s each on 16 vCPUs (Intel Xeon).", "LAK ground state, with core levels and field gradients, in VASP (162 atoms): 668 s on 16 vCPUs (AMD EPYC).", "HSE06 ground state, with core levels and field gradients, in VASP (162 atoms): 1,855 s on 16 vCPUs (Intel Xeon)."]}